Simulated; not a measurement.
{"formula": "Rh2Se3", "space_group": "Pbcn", "property": "Bader charges", "method": {"name": "r²SCAN, with Bader's analysis of the density", "program": "our DFT code", "known_error": "In our tests on over 100 crystals, our DFT code's and VASP's mean charges of an element differed by 0.01 e in the median, and by about 0.3 e at most, in perchlorates, where our DFT code's match a calculation with all the electrons."}, "notes": ["A Bader charge is not an oxidation state: in a salt it's usually smaller, and in an alloy it also counts how the atoms share the space.", "Our own script averages the atoms' charges, and gives any maximum of the density on a bond between two like atoms of a non-metal or metalloid to those atoms.", "Electrons between the atoms, as in an electride, count as an atom's unless the density has a maximum there."], "caution": "The crystal's structure or ground state is in some doubt; see the notes after the results.", "values": {"mean_charges_e": {"Rh": 0.33, "Se": -0.22}, "mean_basin_volumes_Å3": {"Rh": 15.7, "Se": 20.1}}, "structure": {"cell": {"a": 8.958, "b": 6.328, "c": 6.468}, "sites": [["Rh", "8d", 0.1065, 0.248, 0.0337], ["Se", "4c", 0, 0.5472, 0.25], ["Se", "8d", 0.1515, 0.1096, 0.3949]], "relaxed_in": "r²SCAN", "starting_structure": "a calculated one from the Materials Project"}, "ground_state": {"method": "r²SCAN", "program": "our DFT code", "energy_above_hull_meV_per_atom": 0, "magnetic_order": "none"}, "notes_on_the_results": {"notes": ["The remaining notes are on the crystal's structure and ground state.", "The ground state's bands, in r²SCAN, touch or overlap only slightly, and that functional can close a real gap."]}, "run_times": {"this_property": ["Our DFT code, r²SCAN single point with Bader charges (20 atoms, 240 k-points): 28 s on 16 vCPUs (AMD EPYC)."]}}